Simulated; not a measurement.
{"reaction": "La(OtBu)3 → La(OH)(OtBu)2 + Me2C=CH2", "what": "Loss of an alkene from OtBu in tris(tert-butoxo)lanthanum, in the gas", "ligands": {"OtBu": "tert-butoxo", "OH": "hydroxo"}, "about": "Each species is calculated as one uncharged molecule in vacuum, in its lowest form found, whatever its form in a real solid, liquid or vapour. Molecules are chosen to fill series, and some have never been made.", "series": ["Loss of an alkene from OtBu in M(OtBu)3, in the gas", "Loss of an alkene from X in LaX3, in the gas"], "method": {"program": "The DFT code, in Gaussian basis sets, with all electrons and scalar relativity (X2C).", "structures": "Shapes, conformers and spins were searched with the learned potential OrbMol-v2. The lowest few of each spin were then relaxed in PBE0-D3(BJ), which also gave the harmonic vibrations. That used x2c-TZVPPall on C and H, and the energies' basis on other atoms.", "energies": "Single points on those structures, each with a search for lower electronic states, in x2c-TZVPPall (quadruple zeta from K on) with added diffuse functions, and with no counterpoise correction. Open shells are unrestricted, and so is a singlet where that lowers it. Each species has the spin that is lowest in ωB97M-V, which is the main method. ωB97M(2) is a double hybrid.", "CCSD(T)": "On restricted Hartree–Fock orbitals, in x2c-TZVPPall, plus MP2's change on going to x2c-QZVPPall with added diffuse functions. Hf to Hg instead have cc-pwCVTZ-PP and cc-pwCVQZ-PP, with core potentials. The valence is correlated, with any shells just under it, and the rest is frozen. It isn't extrapolated to a complete basis.", "thermal_terms": "An ideal gas at 1 bar, of rigid rotors with PBE0-D3(BJ)'s unscaled harmonic vibrations. The entropy of modes under about 100 cm⁻¹ is damped by Grimme's formula. Only one conformer counts, so entropies and free energies of floppy molecules are rough. All the methods share these terms, and the spin–orbit shift.", "charges_and_bond_orders": "Intrinsic charges and spin populations come from the DFT code's own form of intrinsic atomic orbitals, and bond orders are Wiberg–Mayer indices in similar orbitals.", "spin_orbit_coupling": "Its shift is that of self-consistent two-component PBE0, in a triple-zeta basis with spin–orbit core potentials on heavy atoms. A light degenerate radical has its first-order lowering instead, and a free F, Cl or Br atom has its hydride's shift plus that lowering (an atom's from the DFT code's built-in PBE atom)."}, "check_against_measurements": "This kind of step is unchecked, as the check had no such case. On 16 measured enthalpies of reductive elimination (of H2, CH4, SiH4 or a halogen, mostly from groups 13 and 14), ωB97M-V is off by a mean of 11 kJ/mol (3.7%), and passes the marks that were set beforehand.", "check_of_the_search": "Of 139 random reactions that were searched again, with 2.5 times the effort and other random starts, 0 of 263 species and 2 of 32 saddles came out over 4 kJ/mol lower. The largest fall in a barrier was 41 kJ/mol (13%). The reaction enthalpies moved by a mean of 0.1 kJ/mol (0.04%). That leaves out 1 whose repeat hadn't ended.", "products_less_reactants": {"enthalpy_at_298_K_kJ_per_mol": {"ωB97M-V": 66.7, "PBE0-D3(BJ)": 74.8, "r²SCAN-D4": 71.5, "ωB97M(2)": 71.1, "CCSD(T)": 68.6}, "agreement": "The 5 values agree on its sign. They span 8 kJ/mol, or 12% of ωB97M-V's.", "its_parts_kJ_per_mol": {"ωB97M-V electronic energy": 76.9, "spin–orbit shift": 0.1, "PBE0-D3(BJ) zero-point energy": -12.5, "heating to 298 K": 2.2}, "PBE0-D3(BJ)_entropy_at_298_K_J_per_mol_K": 198, "ωB97M-V_Gibbs_energy_at_1_bar_kJ_per_mol": {"298 K": 8, "500 K": -35, "700 K": -78}, "D3(BJ)_dispersion's_part_of_PBE0's_value_kJ_per_mol": 16.7}, "barrier": {"path": "One step, in the reactant's spin, in which a hydrogen moves from the alkyl group's second carbon to the ligand's donor atom, whose bond to that group breaks. No other mechanism was searched, and one may be faster.", "search": "It's the lowest found in 48 tries with the learned potential OrbMol-v2, refined in PBE0-D3(BJ). Only the potential's own saddle, which lies close by, was followed downhill to both sides.", "check_against_measurements": "This kind of step is unchecked, as the check had no such case. A check on 9 measured activation energies (of β-hydride elimination from alkyls of B, Al and Ga, and of the decay of SiH4, Si2H6 and GeH4) missed its marks, as only 5 gave a saddle in PBE0. With ωB97M-V added for such saddles, 9 of the same cases give one, and ωB97M-V is off by a mean of 10 kJ/mol (6.3%), and most on Si2H6, whose saddle lies under its products. Its changes between like molecules are 83% off, and too few are clear for a verdict.", "from_the_separate_reactants_to_the_saddle_without_tunnelling": {"enthalpy_at_298_K_kJ_per_mol": {"ωB97M-V": 269.7, "PBE0-D3(BJ)": 266.1, "r²SCAN-D4": 259.3, "ωB97M(2)": 273.1, "CCSD(T)": 273.7}, "agreement": "The 5 values agree on its sign. They span 14 kJ/mol, or 5% of ωB97M-V's.", "its_parts_kJ_per_mol": {"ωB97M-V electronic energy": 288.8, "spin–orbit shift": 0.0, "PBE0-D3(BJ) zero-point energy": -19.4, "heating to 298 K": 0.1}, "PBE0-D3(BJ)_entropy_at_298_K_J_per_mol_K": 4, "ωB97M-V_Gibbs_energy_at_1_bar_kJ_per_mol": {"298 K": 268, "500 K": 268, "700 K": 267}, "D3(BJ)_dispersion's_part_of_PBE0's_value_kJ_per_mol": -3.4}, "saddle_in_PBE0-D3(BJ)": {"imaginary_wavenumber_cm⁻¹": 1237, "breaking": [{"bond": "C–H", "length_Å": 1.622, "order": 0.31}, {"bond": "O–C", "length_Å": 1.632, "order": 0.66}], "forming": [{"bond": "O–H", "length_Å": 1.096, "order": 0.52}], "moving_hydrogen's_intrinsic_charge_e": 0.34, "centre's_intrinsic_charge_e": 1.25, "atoms_Å": "La 0.000 0.000 0.000; C 0.698 -1.083 -4.145; C 1.573 -1.175 -2.900; C 2.751 -0.214 -3.013; C 2.072 -2.603 -2.712; O 0.801 -0.815 -1.783; H -0.160 -1.751 -4.051; H 0.330 -0.062 -4.271; H 1.254 -1.361 -5.043; H 3.369 -0.270 -2.114; H 2.391 0.811 -3.119; H 3.378 -0.451 -3.875; H 1.227 -3.286 -2.609; H 2.679 -2.672 -1.807; H 2.677 -2.927 -3.561; C -1.295 0.092 3.028; C -0.201 -0.919 3.296; C -0.627 -2.251 3.711; C 0.991 -0.323 4.002; O 0.360 -1.321 1.817; H -0.929 0.996 2.519; H -2.108 -0.367 2.457; H -1.725 0.430 3.973; H -1.701 -2.410 3.774; H -0.073 -2.691 4.535; H 0.055 -2.286 2.239; H 1.769 -1.077 4.118; H 0.692 0.018 4.996; H 1.409 0.527 3.457; C 1.064 3.752 1.900; C 1.597 3.049 0.658; C 3.044 2.621 0.873; C 1.495 3.966 -0.555; O 0.820 1.902 0.423; H 0.020 4.035 1.754; H 1.637 4.655 2.122; H 1.123 3.087 2.764; H 3.416 2.101 -0.012; H 3.112 1.942 1.726; H 3.689 3.480 1.064; H 2.087 4.873 -0.419; H 0.455 4.255 -0.721; H 1.856 3.449 -1.446"}}, "rates": {"method": "Transition-state theory for this one path, with no tunnelling or recrossing. It's capped where the step or its reverse would outrun the collisions of hard spheres 5 Å across. It's the forward rate alone, in the high-pressure limit, so a small molecule at a reactor's pressure can be far slower, and a surface far faster. The rates aren't checked against measurements, and an error of 10 kJ/mol changes one 8-fold at 300 °C. The methods share their entropies, whose error can be tenfold too, and isn't in the spread.", "200 °C": {"log10_of_the_rate_per_s": {"ωB97M-V": -16.6, "PBE0-D3(BJ)": -16.2, "r²SCAN-D4": -15.4, "ωB97M(2)": -16.9, "CCSD(T)": -17.0}, "spread_across_methods_in_powers_of_ten": 1.6, "in_ωB97M-V": {"set_by": "the saddle", "ΔH_kJ_per_mol": 270, "log10_of_the_prefactor_of_exp(−ΔH/RT)_per_s": 13.3}}, "300 °C": {"log10_of_the_rate_per_s": {"ωB97M-V": -11.3, "PBE0-D3(BJ)": -10.9, "r²SCAN-D4": -10.3, "ωB97M(2)": -11.6, "CCSD(T)": -11.6}, "spread_across_methods_in_powers_of_ten": 1.3, "in_ωB97M-V": {"set_by": "the saddle", "ΔH_kJ_per_mol": 270, "log10_of_the_prefactor_of_exp(−ΔH/RT)_per_s": 13.4}}, "400 °C": {"log10_of_the_rate_per_s": {"ωB97M-V": -7.6, "PBE0-D3(BJ)": -7.3, "r²SCAN-D4": -6.8, "ωB97M(2)": -7.8, "CCSD(T)": -7.9}, "spread_across_methods_in_powers_of_ten": 1.1, "in_ωB97M-V": {"set_by": "the saddle", "ΔH_kJ_per_mol": 271, "log10_of_the_prefactor_of_exp(−ΔH/RT)_per_s": 13.4}}}, "species": [{"species": "La(OtBu)3", "name": "tris(tert-butoxo)lanthanum", "formula": "C12H27LaO3", "spin": "singlet", "starts_relaxed": {"by the learned potential": 48, "by DFT, until clearly higher": 2}, "in_PBE0-D3(BJ)": {"bonds_to_the_centre": [{"ligand": "OtBu", "count": 3, "distances_Å": {"La–O": 2.14}, "bond_order": 1.01, "relaxed_force_constant_N_per_m": 230, "ligand's_intrinsic_charge_e": -0.4}], "angles_degrees": {"O–La–O": [110]}, "centre's_charge_e": {"intrinsic": 1.21, "Bader": 2.14}, "dipole_moment_D": 2.92, "highest_filled_level_eV": -6.99, "orbital_gap_eV": 5.81, "zero_point_energy_kJ_per_mol": 981.4, "entropy_at_298_K_J_per_mol_K": 681, "strongest_harmonic_infrared_bands_[cm⁻¹,km/mol]": [[497, 208], [1014, 779], [1225, 557], [3123, 186], [3126, 376]], "atoms_Å": "La 0.000 0.000 0.000; C 1.110 -1.975 -3.789; C 1.623 -2.040 -2.355; C 3.057 -1.524 -2.291; C 1.560 -3.474 -1.840; O 0.813 -1.231 -1.550; H 0.075 -2.323 -3.832; H 1.142 -0.945 -4.151; H 1.710 -2.595 -4.459; H 3.423 -1.564 -1.262; H 3.097 -0.486 -2.627; H 3.727 -2.118 -2.917; H 0.530 -3.837 -1.870; H 1.906 -3.515 -0.806; H 2.180 -4.145 -2.440; C -1.255 -2.498 3.428; C 0.057 -1.869 2.973; C 1.074 -2.959 2.647; C 0.603 -0.950 4.061; O -0.181 -1.113 1.819; H -1.990 -1.719 3.640; H -1.653 -3.143 2.642; H -1.119 -3.098 4.331; H 1.286 -3.584 3.518; H 2.011 -2.509 2.312; H 0.695 -3.597 1.847; H 1.529 -0.479 3.724; H 0.809 -1.498 4.983; H -0.119 -0.161 4.282; C 3.337 2.514 -0.490; C 2.258 2.635 0.581; C 1.671 4.042 0.575; C 2.845 2.319 1.953; O 1.235 1.721 0.303; H 3.744 1.500 -0.499; H 4.157 3.214 -0.315; H 2.912 2.719 -1.475; H 0.887 4.123 1.331; H 1.233 4.260 -0.401; H 2.433 4.795 0.787; H 3.640 3.018 2.220; H 3.259 1.309 1.960; H 2.065 2.373 2.716"}}, {"species": "La(OH)(OtBu)2", "name": "bis(tert-butoxo)(hydroxo)lanthanum", "formula": "C8H19LaO3", "spin": "singlet", "starts_relaxed": {"by the learned potential": 40, "by DFT, until clearly higher": 2}, "in_PBE0-D3(BJ)": {"bonds_to_the_centre": [{"ligand": "OH", "count": 1, "distances_Å": {"La–O": 2.151}, "bond_order": 1.01, "relaxed_force_constant_N_per_m": 229, "ligand's_intrinsic_charge_e": -0.44}, {"ligand": "OtBu", "count": 2, "distances_Å": {"La–O": 2.141}, "bond_order": 1.01, "relaxed_force_constant_N_per_m": 229, "ligand's_intrinsic_charge_e": -0.41}], "angles_degrees": {"O–La–O": [110, 115]}, "centre's_charge_e": {"intrinsic": 1.26, "Bader": 2.17}, "dipole_moment_D": 2.35, "highest_filled_level_eV": -7.08, "orbital_gap_eV": 5.92, "zero_point_energy_kJ_per_mol": 685.6, "entropy_at_298_K_J_per_mol_K": 590, "strongest_harmonic_infrared_bands_[cm⁻¹,km/mol]": [[496, 177], [531, 190], [1014, 410], [1225, 292], [3124, 210]], "atoms_Å": "La 0.000 0.000 0.000; O -1.113 -1.466 1.112; H -1.444 -2.125 1.717; C 2.546 2.726 1.826; C 1.024 2.794 1.890; C 0.539 4.138 1.356; C 0.550 2.602 3.327; O 0.490 1.774 1.094; H 3.009 3.511 2.429; H 2.883 2.838 0.794; H 2.894 1.759 2.195; H 0.865 4.269 0.322; H 0.929 4.969 1.948; H -0.552 4.179 1.381; H 0.941 3.382 3.985; H 0.884 1.633 3.705; H -0.540 2.628 3.369; C 3.447 -0.379 -2.605; C 2.997 -1.207 -1.406; C 3.981 -1.032 -0.254; C 2.899 -2.679 -1.793; O 1.736 -0.758 -0.997; H 4.430 -0.694 -2.963; H 2.732 -0.486 -3.424; H 3.503 0.676 -2.331; H 4.029 0.019 0.040; H 4.985 -1.360 -0.530; H 3.654 -1.616 0.609; H 3.865 -3.073 -2.117; H 2.554 -3.267 -0.940; H 2.183 -2.806 -2.608"}}, {"species": "Me2C=CH2", "name": "isobutene", "formula": "C4H8", "smiles": "C=C(C)C", "spin": "singlet"}], "run_times": ["search over shapes, conformers and spins, with the learned potential OrbMol-v2, 3 runs (12 to 43 atoms): 18 to 413 s each on 4 vCPUs (AMD EPYC, Intel Xeon).", "PBE0-D3(BJ) relaxations and vibrations, in the DFT code, 2 runs (31 to 43 atoms): 767 to 1,210 s each on 16 vCPUs (AMD EPYC).", "single points in four functionals, with PBE0's charges and bond orders, in the DFT code, 3 runs (31 to 43 atoms): 254 to 506 s each on 16 vCPUs (AMD EPYC).", "PBE0-D3(BJ) relaxations and vibrations, in the DFT code (12 atoms): 16 s on 4 vCPUs (AMD EPYC).", "single points in four functionals, with PBE0's charges and bond orders, in the DFT code (12 atoms): 53 s on 4 vCPUs (AMD EPYC).", "PBE0 single points without and with spin–orbit coupling, in the DFT code, 3 runs (31 to 43 atoms): 35 to 69 s each on 16 vCPUs (AMD EPYC).", "CCSD(T) in a triple-zeta basis, and MP2 in a quadruple-zeta one, in the DFT code, 3 runs (31 to 43 atoms): 60 to 225 s each on one H200.", "PBE0 single points without and with spin–orbit coupling, in the DFT code (12 atoms): 4 s on 4 vCPUs (AMD EPYC).", "CCSD(T) in a triple-zeta basis, and MP2 in a quadruple-zeta one, in the DFT code (12 atoms): 16 s on 8 vCPUs (AMD EPYC).", "search for the saddle point, with the learned potential OrbMol-v2 (43 atoms): 1,441 s on 4 vCPUs (AMD EPYC).", "PBE0-D3(BJ) saddle search and vibrations, in the DFT code (43 atoms): 604 s on 16 vCPUs (AMD EPYC)."]}